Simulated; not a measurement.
{"formula": "MgPd4Sb2", "space_group": "P4/mmm", "property": "optical response and colour of a metal", "method": {"name": "r²SCAN", "program": "dft", "known_error": "In our tests on 21 metals, its reflectance near 633 nm missed the measured one by 4 percentage points in the median, but by 19 to 28 in copper, TiN and AuAl₂, and in an earlier test by 38 in VN."}, "notes": ["The spectrum is that of independent particles, without local fields or spin–orbit coupling. The free electrons' damping isn't calculated, but taken as 0.1 eV. The transitions between bands are smeared by 0.1 eV, and their lifetimes, which would smooth peaks and dips, are left out.", "A reflectance is a flat surface's at normal incidence, and the colour is that of its mirror reflection in daylight. They and ε are means over polarisations. The film is free-standing and has that mean ε, and the sunlight is AM1.5G. The sphere is far smaller than the wavelength, and a value for a range is a mean over photon energy. The dip is the lowest clear local minimum from 390 to 750 nm, and its place is only rough.", "The lowest plasmon is taken as the first energy at which ε₁ rises through zero with an ε₂ under 2, or under 5 if that zero is sharp. The strongest peak of energy loss can lie far higher. Over 8 eV ε₁ often grazes zero, so the plasmon can be many eV wide, and another zero could have counted. Its energy hasn't been tested against measurement."], "values": {"unscreened_plasma_energy_of_free_electrons_eV": 6.45, "polarisation_of_plasmon_and_onset": "none, as they are those of the mean ε", "lowest_plasmon_eV": 15.03, "interband_onset_eV": null, "reflectance_percent": {"450 nm": 30, "550 nm": 26, "633 nm": 55, "650 nm": 61}, "permittivity_at_633_nm": {"ε1": -3.6, "ε2": 3.8}, "dip_in_reflectance": {"wavelength_nm": 510, "reflectance_percent": 23}, "interband_ε2": {"0.5 eV": 57, "0.75 eV": 18, "1 eV": 7.7, "1.25 eV": 4.0, "1.5 eV": 2.6, "2 eV": 3.3, "3 eV": 9.8, "5 eV": 6.5}, "plasmonic_quality_−ε1/ε2_at_633_nm": 0.95, "colour_CIELAB": {"L*": 63, "a*": 25, "b*": 4, "C*": 25}, "sunlight_absorbed_by_an_opaque_piece_percent": 34, "daylight_through_a_10_nm_film_percent": 65, "width_of_hyperbolic_range_eV": 0.0, "absorption_of_a_small_sphere_in_water_um2_per_um3": {"400 to 700 nm": 28, "700 to 1350 nm": 5.1}, "mean_interband_ε2_from_800_to_2500_nm": 13}, "structure": {"cell": {"a": 4.476, "c": 6.354}, "sites": [["Mg", "1a", 0, 0, 0], ["Pd", "4i", 0, 0.5, 0.2525], ["Sb", "1b", 0, 0, 0.5], ["Sb", "1c", 0.5, 0.5, 0]], "relaxed_in": "r²SCAN", "starting_structure": "a calculated one from the Alexandria database"}, "ground_state": {"method": "r²SCAN", "program": "dft", "energy_above_hull_meV_per_atom": 81, "magnetic_order": "none"}, "notes_on_the_results": {"notes": ["The free electrons' plasma energy is 6.45 eV (6.4 across c and 6.5 along c). The mean ε₁ first rises through zero at 2.22 eV, but with an ε₂ of 4.1 that is too damped to count as a plasmon. With such a loss a zero counts only if its width is under a fifth of its energy, and this one's width is 0.70 eV. The lowest zero that is sharp, or has little loss, is the plasmon at 15.03 eV.", "Up to 8 eV, the mean ε₂ of the transitions between bands has a local peak of 11 at 3.6 eV. It is already over 1 at 0.3 eV, the lowest energy that is looked at, so no onset is given. A clear window, in which it stays under 1 just above the plasmon, is looked for only where the plasmon lies under 5 eV.", "At 633 nm, depending on the polarisation, it reflects 54% across c and 57% along c, a contrast of 2 points by the unrounded values.", "Between 0.5 and 5 eV, a small sphere of it in water absorbs with its most prominent peak at 1.97 eV, where its cross-section for each volume is 56 μm² per μm³ and ε is −3.4 + 3.4i. The sphere's plasmon needs ε₁ near −3.5 and a small ε₂.", "From 5.21 eV to 5.44 eV, ε₁ is negative for one polarisation and positive for another, and that is the widest of several such stretches. But to count as hyperbolic it has to be larger in size than ε₂ in both, and no such range is 0.05 eV wide. Within that stretch it comes nearest at 5.32 eV, where ε is 0.22 + 5.7i across c and −0.40 + 5.6i along c."]}, "run_times": {"this_property": ["r²SCAN single point with independent-particle optics (7 atoms, 490 k-points, 245-point k-mesh for the optics, 116 bands, k·p interpolation between the k-points): 79 s on 4 vCPUs (Intel Xeon)."]}}